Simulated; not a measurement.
{"formula": "Tl3MoCl7", "space_group": "Cm", "property": "electric field gradients and quadrupole couplings", "method": {"name": "r²SCAN+U+rVV10 (U = 2.7 eV on Mo)", "program": "dft", "known_error": "In our tests on 74 crystals, none a known magnet or with a U, 83 quadrupole couplings lay typically 10% from the measured ones, but small ones can be far off, and in four salts with nearly degenerate d orbitals Fe's Mössbauer splittings were mostly 1.6 to 3 times too large."}, "notes": ["The gradients are for atoms at rest. Vzz is the tensor's principal value of largest size. A coupling is the size of eQVzz/h, for the isotope's tabulated quadrupole moment Q (Stone, IAEA, INDC(NDS)-0833, 2021). A site's number counts its element's sites in the structure's order.", "Spin–orbit coupling is left out, which can move the gradients at and beside Tl. In our tests it moved some heavy elements' by next to nothing, and Bi's in Bi₂Se₃ by over half.", "We haven't compared a gradient at Tl1 and Tl2 with measurement, so the known error doesn't cover it.", "The gradients are those of the magnetic state, whose order, uneven filling of the orbitals or slight distortion can give a site a gradient or an asymmetry that the structure's symmetry forbids. Where it makes a site's atoms differ, the largest is given. An NQR line leaves out the hyperfine field of that order, which would split it.", "The remaining notes are on the crystal's structure and ground state.", "r²SCAN+U+rVV10 can choose the wrong magnetic order, or give one to a crystal that really has none."], "caution": "The crystal's structure or ground state is in some doubt; see the notes after the results.", "values": {"sites": {"Tl1": {"Vzz_1e21_V_per_m2": -11.6, "asymmetry": 0.12}, "Tl2": {"Vzz_1e21_V_per_m2": -16.9, "asymmetry": 0.23}, "Mo": {"Vzz_1e21_V_per_m2": -13.4, "asymmetry": 0.1, "isotope": "95Mo", "quadrupole_coupling_size_MHz": 7.1, "highest_NQR_line_MHz": 2.13}, "Cl1": {"Vzz_1e21_V_per_m2": 13.1, "asymmetry": 0.15, "Vzz_axis": "towards a neighbouring Mo", "isotope": "35Cl", "quadrupole_coupling_size_MHz": 25.9, "highest_NQR_line_MHz": 13.0}, "Cl2": {"Vzz_1e21_V_per_m2": 12.5, "asymmetry": 0.16, "Vzz_axis": "towards a neighbouring Mo", "isotope": "35Cl", "quadrupole_coupling_size_MHz": 24.7, "highest_NQR_line_MHz": 12.4}, "Cl3": {"Vzz_1e21_V_per_m2": -6.36, "asymmetry": 0.33, "Vzz_axis": "at 84° to its shortest bond (to Tl)", "isotope": "35Cl", "quadrupole_coupling_size_MHz": 12.6, "highest_NQR_line_MHz": 6.4}, "Cl4": {"Vzz_1e21_V_per_m2": 10.4, "asymmetry": 0.75, "Vzz_axis": "towards a neighbouring Mo", "isotope": "35Cl", "quadrupole_coupling_size_MHz": 20.6, "highest_NQR_line_MHz": 11.2}, "Cl5": {"Vzz_1e21_V_per_m2": 10.9, "asymmetry": 0.38, "Vzz_axis": "towards a neighbouring Mo", "isotope": "35Cl", "quadrupole_coupling_size_MHz": 21.5, "highest_NQR_line_MHz": 11.0}}}, "structure": {"cell": {"a": 10.818, "b": 9.017, "c": 8.213, "beta": 124.11}, "sites": [["Tl", "2a", 0, 0, 0], ["Tl", "4b", 0.0084, 0.2956, 0.5444], ["Mo", "2a", 0.5014, 0, 0.0356], ["Cl", "2a", 0.3285, 0, 0.1356], ["Cl", "2a", 0.6796, 0, 0.942], ["Cl", "2a", 0.9721, 0, 0.6279], ["Cl", "4b", 0.1388, 0.3069, 0.2635], ["Cl", "4b", 0.3549, 0.184, 0.7873]], "relaxed_in": "r²SCAN+U+rVV10 (U = 2.7 eV on Mo)", "starting_structure": "a calculated one from the Alexandria database"}, "ground_state": {"method": "r²SCAN+U+rVV10", "program": "dft", "energy_above_hull_meV_per_atom": 81, "magnetic_order": "antiferromagnetic"}, "notes_on_the_results": {"notes": ["By Löwdin's projections, Cl1's p orbital along the axis of Vzz holds 1.66 electrons, and the two across it 1.88 each on average; Cl2's p orbital along the axis of Vzz holds 1.67 electrons, and the two across it 1.88 each on average; Cl5's p orbital along the axis of Vzz holds 1.68 electrons, and the two across it 1.85 each on average. These counts move charge from anions to cations, so they compare only between sites with like neighbours, and to about 0.03 electron. In our tests such counts followed large changes of a gradient, but not always those of about 10%.", "The remaining notes are on the crystal's structure and ground state.", "The crystal's relaxation moved far from the starting structure.", "The electrons with a U may settle in several states, and this is the lowest that a search found in this cell.", "The gap in r²SCAN+U+rVV10 may be too narrow, but a U on Mo or W can also open a gap in a crystal that is really a metal."]}, "run_times": {"this_property": ["r²SCAN+U+rVV10 single point with electric field gradients (22 atoms, 64 k-points, spin-polarised): 73 s on 16 vCPUs (Intel Xeon).", "r²SCAN+U+rVV10 single point (22 atoms, 64 k-points, spin-polarised): 1.9 min on 16 vCPUs (Intel Xeon).", "Together these used 50 vCPU-minutes."]}}